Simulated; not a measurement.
{"formula": "AgScSe2", "space_group": "P-3m1", "property": "point defect", "of": {"defect": "Br on Se's site"}, "method": {"name": "r²SCAN supercell at one k-point, searched from several starting structures in PBEsol, corrected for its size, and set against HSE06's band edges", "program": "VASP 6.6.1, with our DFT code for the band edges and the permittivity, and pydefect 0.10.1 for the correction"}, "notes": ["Charges from +1 to −1 were calculated, in a supercell of 48 atoms whose images lie 10.2 Å apart. There, at one mean-value k-point, away from Γ, VASP relaxed ten defect structures with PBEsol, and then, with r²SCAN, the best at each charge that the defect held. A relaxation stops, often at its first step in the second functional, once it is predicted to gain under 4 meV more in the first or 8 meV in the second, and that gain is counted. One that runs out of steps may have up to 50 meV left. The size correction (after Kumagai and Oba) uses a static permittivity of 16 to 27 by axis.", "Br₂ is taken as no richer than at 1000 K and 1 bar, and all else is at 0 K.", "Only the nearest neighbours are listed, so longer bonds may be left out.", "The remaining notes are on the crystal's structure and ground state.", "r²SCAN puts Cu's and Ag's filled d levels too high, so such a compound's gap is typically 0.6 to 1.1 eV too narrow, and can close."], "caution": "Some of these results are doubtful; see the notes after them.", "structure": {"cell": {"a": 3.896, "c": 6.627}, "sites": [["Ag", "1a", 0, 0, 0], ["Sc", "1b", 0, 0, 0.5], ["Se", "2d", "1/3", "2/3", 0.2683]], "relaxed_in": "r²SCAN", "starting_structure": "a calculated one from the Materials Project"}, "values": {"host_band_gap_eV": 1.52, "stable_charges": [1, 0], "transition_levels": [{"charges": "+1/0", "above_valence_band_eV": 1.5, "below_conduction_band_eV": 0.02, "kind": "shallow donor"}], "formation_energy_with_fermi_level_at_valence_band_top_eV": {"+1": 0.11, "0": 1.61}, "formation_energy_with_fermi_level_in_mid_gap_eV": 0.87, "growth_for_these_energies": {"favours_the_defect": "most", "chemical_potentials_from_elements_at_0_K_eV": {"Br": -1.18, "Se": -0.4}, "in_equilibrium_with": ["elemental Ag", "solid ScSeBr from Alexandria"]}}, "ground_state": {"method": "r²SCAN", "program": "our DFT code", "energy_above_hull_meV_per_atom": 0, "magnetic_order": "none"}, "notes_on_the_results": {"notes": ["Aligned by the mean electrostatic potential, HSE06's valence-band top lies 0.27 eV below r²SCAN's, and its conduction-band bottom 0.26 eV above r²SCAN's, whose gap is 0.98 eV with the supercell's settings. Unless it is said below, a deep level stays put while those edges move, so its depth changes by that edge's shift.", "The level (+1/0) is shallow: no deeper state of its electron was found by a search that began in PBEsol, and a hydrogen-like model with a calculated band mass of 0.6 free-electron masses binds it by roughly 0.016 eV.", "At a charge of +1, it has 3 Sc at 2.82 Å and 3 Ag at 3.07 Å, where Se had 3 Sc at 2.72 Å and 3 Ag at 2.87 Å.", "At a charge of −1 the extra electrons spread widely from each of the search's usual starting structures that settled in PBEsol, whose conduction band lies too low. A DX centre isn't ruled out."], "on_the_method": {"known_error": "Twenty donors' levels were 0.15 eV from measured ones on average, but the seven deeper than 0.1 eV were 0.4 off and the worst 1.4; formation energies were 0.5 eV off for Schottky and Frenkel pairs, nearly all in halides, and a like calculation of neutral oxygen vacancies was 0.8 eV off."}}, "run_times": {"this_property": ["Our DFT code, r²SCAN single point (4 atoms, 144 k-points): 5 s on 4 vCPUs (AMD EPYC).", "Our DFT code, HSE06 single point with band energies (4 atoms, 196 k-points, bands at 3 k-points): 34 s on 16 vCPUs (AMD EPYC).", "Our DFT code, r²SCAN single point with band energies (4 atoms, 243 k-points, bands at 4 k-points): 5 s on 4 vCPUs (AMD EPYC).", "Our DFT code, r²SCAN DFPT Γ-point phonons, permittivity and Born charges with their ground state (4 atoms, 196 k-points, 405-point k-mesh for the density and further k-points of its own for the field's response): 72 s on 4 vCPUs (AMD EPYC).", "pydefect, finite-size charge corrections, 9 runs: 2 to 3 s each on 4 vCPUs (AMD EPYC), summing to 23 s.", "Its runs, timed or not, include those on the perfect crystal, and any on an element, but not those behind its hull of competing phases."]}}